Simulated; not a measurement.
{"material": "amorphous SiO₂/largely crystalline HfO₂ with an oxide layer of 50% Ga and 50% Sc, at 3.6×10¹⁴ cations/cm²", "family": "thinner and thicker dipole layers between amorphous silica and largely crystalline hafnia", "design": {"dopant": "Sc", "codopant": "Ga", "share": 50, "cations": 4}, "added_cations_1e14_per_cm2": {"Ga": 1.81, "Sc": 1.81}, "method": "Learned potentials made this structure. NEP89 quenched the two films, and PET-MAD relaxed them, and then, with every mass set to 25 u, melted the middle of the stack at 5000 K, held it at 3200 K for 4.5 ps, cooled it to 1400 K in 9 ps and then to 100 K, and relaxed it. r²SCAN at 500 eV (PAW, Γ point, dipole correction) then relaxed it for up to 12 steps, towards 0.12 eV/Å. Atoms tagged 0 stayed where the potentials put them, and those tagged 2 moved as one body. The undoped stacks' and crystalline oxides' values were calculated beforehand in the DFT code, with the same PAW files. A threshold shift is the vacuum step of a blank, which is the same stack with a layer of HfO₂, less this stack's. The blank's layer has as many cations as this one. What HSE06 adds to the blank is taken from a blank with eight. No cell was tested for whether bonds still join the silica to the hafnia.", "check_against_measurements": "At this dose the method failed its check. With La, Al and Y, mean shifts from the blank were 0.165 V off, where predicting no shift gives 0.166, though the three came out in the measured order. From the stack with no layer, which wasn't the check's zero, they were 0.05 V off. The measured values were interpolated or scaled from other doses, and the other elements and quantities are unchecked at this one. No measured shift was compared for Ga. Measured with Sc alone, in other stacks: −0.05 V for a whole film of its oxide, with fixed charge taken out (Adachi et al., ECS Transactions 11(4), 157, 2007).", "limits": "There is no silicon channel, gate metal or fixed charge, and the layer was put at the interface by hand. The potentials have no explicit long-range electrostatics. PET-MAD's energies favour large dipoles more than r²SCAN's do, so it probably exaggerates differences between layers. The slab's free faces can set its gap. The melt's height is fixed by an assumed volume for each oxide, which the added thickness mostly repeats.", "note": "This is one small glass. Its step scatters from glass to glass by 0.6 to 1.2 V, depending on the layer, so only the mean of many is a prediction. A state's shares are as the DFT code divides it among the atoms, and another division would give other shares.", "zero_of_the_shifts": "The blank only adds HfO₂ to HfO₂, which should shift nothing, yet its vacuum step lies 0.21 ± 0.05 V from that of the stack with no layer, for an unknown cause. So the zero of these shifts is unsure by about that much, and those from the blank were mostly more negative than the measured ones. This layer's mean shift is negative from the blank and positive from the stack with no layer, so the calculation doesn't show which way it moves a threshold.", "threshold_shift_of_all_cells_V": {"mean": -0.055, "standard_error": 0.077, "cells": 127, "mean_from_the_stack_with_no_layer": 0.153}, "r2SCAN": {"vacuum_step_hafnia_less_silica_eV": -1.602, "slab_gap_eV": 4.228, "highest_filled_state_shares": {"O": 0.94, "Si": 0.01, "Hf": 0.04, "Ga": 0.0, "Sc": 0.01}, "lowest_empty_state_shares": {"O": 0.47, "Si": 0.01, "Hf": 0.43, "Ga": 0.07, "Sc": 0.01}, "threshold_shift_V": -0.769, "largest_force_left_eV_per_angstrom": 0.107, "dopants": {"Ga": {"effective_coordination_number": 4.32, "oxygen_bond_angstrom": 1.891, "share_of_its_oxygens_on_Si": 0.56, "share_of_its_oxygens_on_Hf": 0.44}, "Sc": {"effective_coordination_number": 4.74, "oxygen_bond_angstrom": 2.056, "share_of_its_oxygens_on_Si": 0.44, "share_of_its_oxygens_on_Hf": 0.67}}, "Si_O_Si_bridges": 42, "oxygens_on_one_Si": 13, "O_O_bonds": 0}, "structure_from_the_learned_potentials": {"cell_angstrom": [10.5, 10.5, 28.0], "elements": "O O Si O Si Si Si O O O O Si O O O O O O O Si O Si O Si O Si Si O O Si O Si O O O O O Si O O Si O Si Si O O Si O O O O Si Si O O O Si O Si O O O O O O O O Si O Si Si O O O O O Hf O O Hf Hf Hf O O Hf O O O O O Hf O O Hf Hf Hf Hf O O O O O Hf O Hf O O O Hf O O O O O O O Hf Hf Hf Hf Hf O Hf Hf O O O O O O Hf O O Hf O O O Hf O O Hf O O O O O Ga O Sc O Sc Ga O O", "tags": "1010111001001001011010101001001001000011101110100000010011100111011000101121211111112112222112121211112112212112222211111121211111112111122111111111111111", "positions_angstrom": [[3.62, 1.038, 9.851], [4.858, 1.587, 7.654], [5.235, 7.018, 9.544], [4.294, 5.002, 6.732], [9.084, 3.542, 14.821], [3.904, 0.614, 11.362], [1.314, 0.258, 12.627], [9.667, 4.363, 6.137], [8.791, 8.791, 8.28], [8.021, 3.672, 13.461], [9.619, 6.216, 7.8], [8.195, 3.984, 6.758], [3.725, 2.994, 14.482], [8.882, 0.385, 5.186], [7.023, 5.058, 6.402], [7.865, 3.813, 15.938], [2.601, 3.229, 5.921], [2.667, 10.214, 11.894], [6.332, 1.787, 13.37], [2.325, 1.642, 6.022], [9.682, 6.398, 17.721], [7.65, 1.052, 6.031], [1.817, 0.955, 14.012], [9.894, 7.629, 8.537], [4.544, 6.304, 10.815], [5.708, 5.776, 6.989], [1.197, 8.036, 6.261], [10.02, 7.219, 14.802], [0.794, 8.129, 7.858], [0.125, 5.529, 6.706], [6.63, 7.704, 10.154], [8.999, 10.402, 8.286], [2.305, 1.253, 7.625], [3.146, 4.628, 12.172], [0.942, 1.291, 5.279], [7.701, 0.554, 7.583], [5.988, 5.991, 8.577], [3.509, 1.893, 8.532], [9.617, 3.092, 10.44], [7.04, 9.518, 14.406], [3.926, 3.409, 12.939], [0.524, 9.231, 5.408], [9.705, 1.535, 10.927], [4.272, 5.816, 12.313], [8.032, 5.385, 10.448], [8.339, 3.732, 8.354], [0.76, 6.027, 14.992], [3.242, 3.494, 8.541], [4.696, 9.592, 7.098], [5.389, 7.23, 6.328], [7.774, 2.646, 5.979], [4.857, 0.524, 6.396], [4.173, 8.086, 7.005], [7.11, 3.072, 10.945], [3.883, 7.493, 8.499], [3.593, 0.827, 5.413], [8.243, 3.867, 9.986], [0.293, 9.61, 13.092], [8.04, 6.995, 10.755], [1.544, 5.079, 7.366], [6.196, 0.616, 5.498], [8.642, 1.363, 12.159], [3.924, 2.081, 12.091], [9.519, 7.412, 10.118], [0.556, 6.672, 5.64], [9.274, 0.497, 9.764], [7.598, 7.951, 16.386], [10.387, 0.167, 5.766], [2.803, 8.039, 6.145], [2.924, 4.26, 7.136], [7.463, 2.427, 12.418], [10.269, 0.291, 7.376], [5.115, 2.696, 19.15], [8.355, 0.982, 20.07], [6.043, 4.5, 20.991], [2.283, 9.77, 16.12], [1.769, 6.247, 21.968], [4.962, 6.271, 19.441], [0.515, 4.553, 18.928], [1.238, 6.439, 18.442], [6.011, 6.577, 16.724], [3.17, 1.052, 15.452], [2.186, 2.628, 16.405], [8.445, 7.935, 19.941], [9.454, 0.998, 21.745], [3.062, 4.41, 18.106], [1.841, 7.527, 14.74], [6.042, 1.0, 20.998], [8.24, 2.748, 22.092], [3.098, 7.998, 21.929], [6.931, 6.253, 20.372], [5.283, 10.337, 11.625], [10.052, 4.791, 14.874], [1.769, 9.744, 21.971], [4.008, 7.998, 20.069], [6.932, 2.749, 20.373], [1.488, 2.755, 18.287], [8.238, 6.242, 22.088], [7.178, 5.94, 18.247], [0.504, 0.834, 18.128], [1.385, 5.828, 16.558], [5.088, 8.433, 16.553], [9.456, 4.499, 21.733], [4.261, 7.068, 13.298], [6.138, 2.585, 17.163], [3.094, 0.996, 21.919], [0.017, 2.74, 21.029], [4.104, 6.298, 15.951], [6.932, 9.75, 20.376], [8.47, 4.639, 20.037], [2.521, 6.176, 20.119], [8.237, 9.744, 22.098], [0.016, 6.246, 21.032], [0.016, 9.744, 21.041], [6.041, 8.0, 21.0], [0.729, 4.493, 22.805], [3.973, 4.531, 19.998], [4.041, 0.977, 20.081], [6.517, 9.846, 16.409], [9.026, 4.544, 18.106], [3.072, 4.514, 15.954], [9.698, 9.662, 16.398], [9.454, 7.998, 21.741], [8.956, 8.265, 17.934], [3.096, 4.5, 21.917], [0.411, 8.388, 18.524], [2.563, 9.776, 20.133], [2.873, 7.917, 18.316], [4.321, 10.039, 14.385], [10.078, 3.004, 17.351], [3.709, 8.069, 14.958], [4.972, 9.74, 19.529], [0.728, 0.998, 22.814], [9.522, 1.179, 16.7], [6.766, 6.188, 14.876], [7.544, 1.156, 16.63], [5.368, 4.151, 16.14], [1.768, 2.745, 21.966], [0.727, 7.993, 22.813], [7.34, 9.576, 18.299], [1.9, 9.785, 18.16], [7.541, 3.052, 18.464], [1.958, 5.06, 14.395], [2.605, 2.767, 20.114], [8.026, 7.284, 12.334], [3.034, 1.011, 18.281], [5.852, 10.464, 13.34], [0.664, 1.273, 11.533], [8.072, 7.632, 14.229], [5.075, 0.994, 16.465], [0.535, 9.035, 14.913], [6.484, 4.423, 14.555], [9.662, 2.046, 14.902], [5.293, 4.512, 13.025]]}, "structure_after_r2SCAN": {"cell_angstrom": [10.5, 10.5, 28.0], "elements": "O O Si O Si Si Si O O O O Si O O O O O O O Si O Si O Si O Si Si O O Si O Si O O O O O Si O O Si O Si Si O O Si O O O O Si Si O O O Si O Si O O O O O O O O Si O Si Si O O O O O Hf O O Hf Hf Hf O O Hf O O O O O Hf O O Hf Hf Hf Hf O O O O O Hf O Hf O O O Hf O O O O O O O Hf Hf Hf Hf Hf O Hf Hf O O O O O O Hf O O Hf O O O Hf O O Hf O O O O O Ga O Sc O Sc Ga O O", "tags": "1010111001001001011010101001001001000011101110100000010011100111011000101121211111112112222112121211112112212112222211111121211111112111122111111111111111", "positions_angstrom": [[3.546, 1.023, 9.836], [4.858, 1.587, 7.654], [5.226, 7.032, 9.525], [4.294, 5.002, 6.732], [8.931, 3.697, 14.691], [3.758, 0.654, 11.363], [1.14, 0.274, 12.601], [9.667, 4.363, 6.137], [8.791, 8.791, 8.28], [7.88, 3.785, 13.338], [9.619, 6.216, 7.8], [8.195, 3.984, 6.758], [3.485, 3.058, 14.424], [8.882, 0.385, 5.186], [7.023, 5.058, 6.402], [7.71, 3.967, 15.817], [2.601, 3.229, 5.921], [2.514, 10.265, 11.891], [6.182, 1.917, 13.311], [2.325, 1.642, 6.022], [9.438, 6.525, 17.641], [7.65, 1.052, 6.031], [1.56, 0.827, 14.086], [9.894, 7.629, 8.537], [4.528, 6.329, 10.794], [5.708, 5.776, 6.989], [1.197, 8.036, 6.261], [9.843, 7.385, 14.786], [0.794, 8.129, 7.858], [0.125, 5.529, 6.706], [6.606, 7.754, 10.11], [8.999, 10.402, 8.286], [2.305, 1.253, 7.625], [2.986, 4.7, 12.1], [0.942, 1.291, 5.279], [7.701, 0.554, 7.583], [5.988, 5.991, 8.577], [3.509, 1.893, 8.532], [9.522, 3.144, 10.478], [6.887, 9.635, 14.344], [3.736, 3.476, 12.889], [0.524, 9.231, 5.408], [9.595, 1.582, 10.93], [4.12, 5.88, 12.266], [7.99, 5.438, 10.422], [8.339, 3.732, 8.354], [0.577, 6.198, 14.889], [3.242, 3.494, 8.541], [4.696, 9.592, 7.098], [5.389, 7.23, 6.328], [7.774, 2.646, 5.979], [4.857, 0.524, 6.396], [4.173, 8.086, 7.005], [6.99, 3.14, 10.865], [3.883, 7.493, 8.499], [3.593, 0.827, 5.413], [8.177, 3.92, 9.968], [0.083, 9.618, 12.946], [8.012, 7.045, 10.726], [1.544, 5.079, 7.366], [6.196, 0.616, 5.498], [8.467, 1.398, 12.103], [3.743, 2.137, 12.056], [9.515, 7.43, 10.118], [0.556, 6.672, 5.64], [9.259, 0.519, 9.759], [7.391, 8.059, 16.304], [10.387, 0.167, 5.766], [2.803, 8.039, 6.145], [2.924, 4.26, 7.136], [7.326, 2.511, 12.344], [10.269, 0.291, 7.376], [4.866, 2.804, 19.04], [8.097, 1.098, 19.972], [5.781, 4.618, 20.888], [2.117, 9.813, 16.097], [1.507, 6.364, 21.864], [4.704, 6.384, 19.357], [0.257, 4.675, 18.85], [0.989, 6.552, 18.35], [5.81, 6.684, 16.602], [2.954, 1.137, 15.525], [1.931, 2.768, 16.315], [8.188, 8.048, 19.838], [9.192, 1.115, 21.642], [2.805, 4.538, 18.019], [1.653, 7.67, 14.638], [5.78, 1.117, 20.895], [7.978, 2.865, 21.989], [2.836, 8.116, 21.826], [6.669, 6.37, 20.269], [5.141, 10.391, 11.622], [9.875, 4.959, 14.713], [1.507, 9.861, 21.868], [3.756, 8.111, 19.976], [6.67, 2.866, 20.27], [1.227, 2.888, 18.192], [7.976, 6.359, 21.985], [6.922, 6.033, 18.148], [0.266, 0.964, 18.026], [1.161, 5.944, 16.464], [4.894, 8.537, 16.472], [9.194, 4.616, 21.629], [4.069, 7.146, 13.232], [5.915, 2.706, 17.076], [2.832, 1.113, 21.815], [-0.245, 2.857, 20.926], [3.889, 6.42, 15.878], [6.67, 9.867, 20.273], [8.21, 4.762, 19.937], [2.266, 6.29, 20.028], [7.975, 9.861, 21.995], [-0.246, 6.363, 20.929], [-0.246, 9.861, 20.937], [5.779, 8.117, 20.896], [0.467, 4.61, 22.702], [3.712, 4.651, 19.901], [3.783, 1.094, 19.969], [6.298, 9.966, 16.314], [8.784, 4.674, 18.009], [2.852, 4.64, 15.856], [9.489, 9.8, 16.295], [9.192, 8.116, 21.638], [8.729, 8.401, 17.833], [2.834, 4.617, 21.814], [0.162, 8.505, 18.454], [2.316, 9.912, 20.037], [2.62, 8.023, 18.239], [4.181, 10.174, 14.384], [9.838, 3.132, 17.255], [3.522, 8.184, 14.878], [4.716, 9.856, 19.423], [0.466, 1.116, 22.711], [9.298, 1.32, 16.574], [6.57, 6.309, 14.756], [7.324, 1.291, 16.515], [5.181, 4.271, 16.046], [1.506, 2.862, 21.862], [0.465, 8.11, 22.709], [7.105, 9.702, 18.204], [1.639, 9.883, 18.091], [7.306, 3.17, 18.371], [1.785, 5.22, 14.3], [2.35, 2.862, 20.01], [7.97, 7.341, 12.297], [2.799, 1.112, 18.116], [5.697, 10.599, 13.318], [0.545, 1.385, 11.584], [7.922, 7.759, 14.172], [4.862, 1.109, 16.434], [0.381, 9.22, 14.825], [6.332, 4.53, 14.469], [9.495, 2.196, 14.795], [5.104, 4.576, 13.001]]}, "run_times": ["melt and quench of 2 cells with the learned potential PET-MAD, 64 runs (154 atoms): 1,962 to 5,348 s each on 4 vCPUs (AMD EPYC, Intel Xeon).", "r²SCAN relaxation, 128 runs (154 atoms): 89 to 797 s each on 16 vCPUs (AMD EPYC, Intel Xeon).", "HSE06 single point, 4 runs (154 atoms): 390 to 873 s each on 16 vCPUs (AMD EPYC, Intel Xeon)."]}